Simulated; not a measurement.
{"formula": "LaNi6Sn6", "space_group": "Immm", "property": "orbital make-up of the electronic states", "method": {"name": "r²SCAN, with Löwdin's projections of the states", "program": "our DFT code", "known_error": "In our tests on 61 crystals, our DFT code and VASP agreed within 0.05 eV on a centre and 1 point on a share nine times in ten, but another choice of orbitals often changes a share by 10 to 60% of itself, and typically moves a centre by 0.1 eV, or by 0.3 for an early metal's d and 0.7 for a metal's p."}, "notes": ["Our DFT code projects the states on free atoms' orbitals, made orthogonal by Löwdin's method, and our own script averages over energy, so counts and shares are approximate.", "A shell's centre is the mean energy of the middle 80% of its filled states, over all its element's atoms, and its marks are the means around their 10% and 90% points. Its count includes its share of the bonds, so a formally empty shell has one too.", "Energies are from the Fermi level, and states are counted down to −12 eV, or −17 for La 5d, Sn 5s and Sn 5p. A shell may have gaps between its marks, so its centre is a mean and needn't be a level. Weight in a distant band can pull a mark far out, and the centre too.", "Densities of states are of both spins, and are converged to about 5%, except beside narrow peaks and in dips. Those at the Fermi level are averaged over about 0.1 eV, so beside a steep edge they take in its tail.", "The rest of the states lies in shells that aren't named, such as most elements' outer s, or in no orbital, as between the atoms. Most metals' empty p shells aren't projected on, so their neighbours' counts and shares take in part of that weight.", "The d shell of La is wide enough to take in part of the neighbours' states, so its weight in the filled states and at the Fermi level can be too high.", "The f shell of La is empty in the free atom, so its count is mixed in from other states, and its weight in the filled states and at the Fermi level depends much on the projection.", "These states are calculated without spin–orbit coupling, which would split Sn 5p."], "structure": {"cell": {"a": 5.465, "b": 8.673, "c": 9.385}, "sites": [["La", "2a", 0, 0, 0], ["Ni", "4h", 0, 0.2502, 0.5], ["Ni", "8k", 0.25, 0.25, 0.25], ["Sn", "4g", 0, 0.3401, 0], ["Sn", "4i", 0, 0, 0.339], ["Sn", "4j", 0.5, 0, 0.1734]], "relaxed_in": "r²SCAN", "starting_structure": "a calculated one from the Alexandria database"}, "values": {"filled_shells": {"La 5d": {"electrons_per_atom": 2.7, "centre_eV": -3.17, "lower_mark_eV": -7.9, "upper_mark_eV": -0.4}, "La 4f": {"electrons_per_atom": 0.2, "centre_eV": -2.12, "lower_mark_eV": -5.1, "upper_mark_eV": -0.4}, "Ni 3d": {"electrons_per_atom": 8.9, "centre_eV": -1.76, "lower_mark_eV": -3.1, "upper_mark_eV": -0.7}, "Sn 5s": {"electrons_per_atom": 1.4, "centre_eV": -7.77, "lower_mark_eV": -10.6, "upper_mark_eV": -3.5}, "Sn 5p": {"electrons_per_atom": 2.8, "centre_eV": -3.69, "lower_mark_eV": -7.9, "upper_mark_eV": -1.1}}, "states_at_the_fermi_level_per_eV_per_atom": 0.47, "mean_states_per_eV_per_atom_in_ranges_from_the_fermi_level": {"−1.5 to 0 eV": 1.32, "−0.3 to 0 eV": 0.81, "0 to 0.3 eV": 0.42, "0 to 1.5 eV": 0.38}, "shares_at_the_fermi_level_percent": {"Ni 3d": 58, "Sn 5p": 23, "La 5d": 10, "Sn 5s": 4, "La 4f": 1, "the rest": 4}, "states_at_the_fermi_level_per_eV_per_atom_of_its_element": {"La 5d": 0.59, "La 4f": 0.047, "Ni 3d": 0.6, "Sn 5s": 0.043, "Sn 5p": 0.24}}, "ground_state": {"method": "r²SCAN", "program": "our DFT code", "energy_above_hull_meV_per_atom": 137, "magnetic_order": "none"}, "notes_on_the_results": {"notes": ["Within 1.5 eV of the Fermi level the density of states, per eV and atom and averaged over about 0.1 eV, is highest (3.12) at −1.20 eV. It stays above half of that from −1.43 to −0.93 eV. Within 1.5 eV of the Fermi level it is lowest (0.33) at +0.60 eV."]}, "run_times": {"this_property": ["Our DFT code, r²SCAN single point with density of states (13 atoms, 8×8×8 k-mesh, 14×14×14 k-mesh for the density of states): 2.3 min on 16 vCPUs (Intel Xeon)."]}}